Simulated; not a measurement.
{"formula": "CuC10N2H6Br6", "space_group": "P-1", "property": "magnetic ground state among collinear orders", "method": {"name": "r²SCAN+rVV10", "program": "dft", "known_error": "On insulators without a U in our tests, it told rightly whether a magnet has a net moment or is an antiferromagnet in 124 of 135, missed measured ordered moments by 0.4 μB on average, and gave an order to 9 of 22 that really have none. Its competing phases and elements may have used any of our builds. Put on one zero, their energies agreed within 0.13 meV per atom in nine of ten, but about one magnetic run in fifty ended in another state."}, "notes": ["The moments are spins alone, and a site's is that within a sphere whose radius is about 0.4 of its atom's shortest bond.", "A label such as Br1 counts that element's sites, in the structure's order.", "r²SCAN binds monovalent Cu in halides too weakly against divalent Cu and the metal, by 0.3 to 0.5 eV for each Cu atom in our tests against measurement. So it makes the real CuCl, CuBr and CuI unstable, and halides with less Cu too stable.", "Without a U, the gap in r²SCAN+rVV10 of a compound with moments on an open d shell can be several times too narrow."], "caution": "Some of these results are doubtful; see the notes after them.", "structure": {"cell": {"a": 6.276, "b": 7.977, "c": 8.437, "alpha": 105.92, "beta": 94.64, "gamma": 103.35}, "sites": [["Cu", "1a", 0, 0, 0], ["C", "2i", 0.0617, 0.8048, 0.408], ["C", "2i", 0.0946, 0.89, 0.2861], ["C", "2i", 0.1469, 0.306, 0.5994], ["C", "2i", 0.2691, 0.2314, 0.8421], ["C", "2i", 0.3132, 0.3235, 0.7265], ["N", "2i", 0.0655, 0.1275, 0.8353], ["H", "2i", 0.1781, 0.3753, 0.5064], ["H", "2i", 0.1945, 0.8238, 0.5065], ["H", "2i", 0.3954, 0.2391, 0.9412], ["Br", "2i", 0.1307, 0.7502, 0.8339], ["Br", "2i", 0.3733, 0.0405, 0.2816], ["Br", "2i", 0.3977, 0.5298, 0.2536]], "relaxed_in": "r²SCAN+rVV10", "starting_structure": "a measured one from the Crystallography Open Database"}, "values": {"magnetic_order": "ferromagnetic", "kind_of_order_is_decided_in_this_method": false, "net_moment_μB_per_formula_unit": 1.0, "magnetisation_T": 0.03, "site_moments_μB": {"Cu": 0.54, "N": 0.05, "Br1": 0.1}, "list_of_orders": [{"order": "spins opposed in none of the Cu–Cu pairs at 6.28 Å, none at 7.98 Å and all at 8.44 Å", "energy_meV_per_magnetic_atom": 0.0}, {"order": "parallel spins", "energy_meV_per_magnetic_atom": 0}, {"order": "spins opposed in all of the Cu–Cu pairs at 6.28 Å, none at 7.98 Å and all at 8.44 Å", "energy_meV_per_magnetic_atom": 0.0}, {"order": "spins opposed in all of the Cu–Cu pairs at 6.28 Å, none at 7.98 Å and none at 8.44 Å", "energy_meV_per_magnetic_atom": 0.1}]}, "ground_state": {"method": "r²SCAN+rVV10", "program": "dft", "energy_above_hull_meV_per_atom": 269}, "notes_on_the_results": {"notes": ["By their coarse meshes of k-points, the list's energies can be several meV off.", "The lowest orders that were compared lie within 1 meV per magnetic atom of each other, so in this method the crystal would order only below about 10 K, if at all, unless other pairs of spins couple more strongly.", "The magnetic order is undecided, since the lowest states are too close to rank with confidence. One of them has opposed spins and no net moment, and the values are for another.", "This is the lowest state found from nine collinear starts. The list's distances and energies, per Cu, are from rougher runs with fewer k-points, on the structure relaxed from parallel spins. With the full k-points, and relaxed only where that promised a gain, the best other state lies within 0.1 meV per Cu of it. In the rougher runs, an opposed order at +0.3 meV per Cu has a gap in r²SCAN+rVV10 that is 0.06 eV wider than parallel spins'. The list leaves out further states, from +0.3 up."]}}